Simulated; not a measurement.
{"formula": "RbCoRuCl6", "space_group": "C2", "property": "band gap", "method": {"name": "HSE06, without phonons or spin–orbit coupling", "program": "dft", "known_error": "In our tests on 44 magnetic insulators of 3d metals, HSE06 missed the measured gap, mostly an edge of absorption, by 0.7 eV on average, and was usually too wide."}, "notes": ["Whether the gap is direct is judged in the zone of the magnetic cell, which is twice as large as the crystal's primitive cell and folds its bands.", "An atomic sphere holds only a third to three quarters of a 4d or 5d ion's spin.", "The remaining notes are on the crystal's structure and ground state.", "The crystal's structure is within 0.1 Å of space group P312.", "r²SCAN+U+rVV10 can choose the wrong magnetic order, or give one to a crystal that really has none.", "With a U, an order of the d orbitals can distort a crystal far more than it really does."], "caution": "The crystal's structure or ground state is in some doubt; see the notes after the results.", "values": {"band_gap_eV": 2.11, "gap_type": "direct", "least_direct_gap_eV": 2.11, "sizes_of_the_largest_moments_within_atomic_spheres_μB": {"Co": 2.68, "Ru": 0.75}}, "structure": {"cell": {"a": 6.212, "b": 10.74, "c": 7.334, "beta": 90.46}, "sites": [["Rb", "2a", 0, 0, 0], ["Co", "2b", 0, 0.6691, 0.5], ["Ru", "2b", 0, 0.3334, 0.5], ["Cl", "4c", 0.1293, 0.4975, 0.689], ["Cl", "4c", 0.1737, 0.1872, 0.6869], ["Cl", "4c", 0.1869, 0.8223, 0.6853]], "relaxed_in": "r²SCAN+U+rVV10 (U = 2.3 eV on Co)", "starting_structure": "a calculated one from the Alexandria database"}, "ground_state": {"method": "r²SCAN+U+rVV10", "program": "dft", "energy_above_hull_meV_per_atom": 50, "band_gap_eV": 0.64, "magnetic_order": "antiferromagnetic", "kind_of_order_is_decided_in_this_method": false}, "notes_on_the_results": {"notes": ["The remaining notes are on the crystal's structure and ground state.", "The crystal's relaxation began in space group P312 with 9 atoms in the primitive cell, and didn't keep that symmetry.", "The magnetic order is undecided, since the lowest states are too close to rank with confidence.", "The gap depends on the order: in r²SCAN+U+rVV10 and on the same k-points, another state, with a net moment of 2.0 μB per formula unit, has a gap that is 0.12 eV narrower.", "The ground state leaves out spin–orbit coupling, which is strong on Ru, and can change or remove the moments, and with them the order and any gap."]}, "run_times": {"this_property": ["HSE06 single point with band energies (18 atoms, 18 k-points, bands at 4 k-points, spin-polarised): 2.5 min on 16 vCPUs (Intel Xeon)."]}}